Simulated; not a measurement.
{"material": "Si₀.₂₁₈₇₅Ge₀.₇₈₁₂₅/Si₀.₄₀₆₂₅Ge₀.₅₉₃₇₅ on Si₀.₅Ge₀.₅(001)", "family": "junctions of silicon, germanium and tin", "design": {"substrate": "Si0.5Ge0.5", "face": "001", "first": "Si0.21875Ge0.78125", "second": "Si0.40625Ge0.59375"}, "junction": "Si₀.₂₁₈₇₅Ge₀.₇₈₁₂₅/Si₀.₄₀₆₂₅Ge₀.₅₉₃₇₅ on Si₀.₅Ge₀.₅(001)", "substrate": "Si0.5Ge0.5", "face": "001", "method": "VASP. Each layer is strained to the substrate's lattice and relaxed in r²SCAN+rVV10. Its band edges are HSE06's, plus the shift that spin–orbit coupling gives the valence edge in r²SCAN. A superlattice of the two, relaxed in r²SCAN, lines them up. An alloy's conduction edge is the centre of its lowest unfolded valley. Its valence edge comes from the centre of its cell's three top levels, split again by the standard three-band formula, with its parents' calculated splitting under this strain and the cell's own strength of spin–orbit coupling.", "check_against_measurements": {"summary": "Against 19 measured junctions on (001), the barrier for holes missed by 0.10 eV on average, which passed narrowly. Most were measured by only one laboratory each, 17 have pure silicon as one side, and only three differ in tin, by up to 10%. The four barriers for electrons all join silicon to alloys with at most 35% germanium, so those in germanium-rich or tin alloys are unchecked, as are junctions of germanium with its tin alloys, the (110) face and the gaps.", "properties": {"barrier for holes": {"bar": "met", "least_change_taken_as_resolved": "0.2 eV"}, "barrier for electrons": {"bar": "missed, with only four measured junctions against the six needed, though those were 0.05 eV off on average", "least_change_taken_as_resolved": "0.2 eV"}}}, "limits": "The atoms are at rest and the interfaces abrupt. Each layer is taken as coherent and uniform, whether or not it could be grown so. This method's gaps are mostly too small, by up to about 0.3 eV in cubic III–V compounds, 0.5 in cubic II–VI ones and 0.9 in ZnO, so it can close a narrow gap that is really open. Against the centre of the top levels in cells of 256 atoms, in r²SCAN without spin–orbit coupling, an alloy's valence edge was mostly within 0.04 eV, but up to 0.12 too low in alloys of very unlike anions, whose highest, partly localised level lay up to 0.18 above it. The small cell also mixes the valleys, so the conduction edge can lie 0.3 eV above the cell's lowest level, and is then uncertain by about 0.1.", "definition": "A barrier is the step in energy that a carrier meets in passing from the first layer into the second, as the mean of the superlattice's two interfaces. For electrons it is the second layer's conduction edge less the first's, and for holes the first layer's valence edge less the second's.", "barriers_eV": {"HSE06": {"electrons": -0.073, "holes": 0.182}, "HSE06 with spin–orbit coupling": {"electrons": -0.073, "holes": 0.196}}, "alignment_as_calculated": "of type II, with electrons in the second layer and holes in the first, whose edges lie 0.76 eV apart, though its smaller barrier is near enough to zero for the method's error to change the type", "first_layer": {"material": "Si0.21875Ge0.78125", "cell": "one special quasirandom structure of 32 atoms", "unstrained_a_by_Vegards_law_A": 5.602, "mean_strain_in_plane_percent": -1.09, "strain_along_growth_axis_percent": 0.66, "mean_tensile_stress_in_plane_GPa": -1.6, "mean_bond_lengths_A": {"Ge–Ge": 2.431, "Si–Ge": 2.391, "Si–Si": 2.36}, "band_gap_eV": {"HSE06": 0.912, "HSE06 with spin–orbit coupling": 0.832}, "HSE06_valleys_above_conduction_edge_eV": {"Δ": [0.0, 0.0, 0.15], "X": [0.14, 0.14, 0.24], "L": [0.17, 0.16, 0.16, 0.14], "Γ": [0.78]}, "splitting_of_top_two_valence_bands_from_its_parents_under_this_strain_eV": 0.082, "small_cells_own_highest_level_above_the_valence_edge_eV": -0.001, "structure_before_relaxing": {"cell_A": [[7.836, 0.0, 0.0], [0.0, 7.836, 0.0], [0.0, 0.0, 11.32]], "symbols": ["Ge", "Si", "Ge", "Si", "Ge", "Si", "Ge", "Si", "Ge", "Ge", "Si", "Ge", "Ge", "Ge", "Ge", "Ge", "Si", "Si", "Ge", "Ge", "Ge", "Ge", "Ge", "Ge", "Ge", "Ge", "Ge", "Ge", "Ge", "Ge", "Ge", "Ge"], "positions_A": [[0.0, 0.0, 0.707], [1.959, 0.0, 2.122], [1.959, 1.959, 3.537], [0.0, 1.959, 4.952], [0.0, 0.0, 6.367], [1.959, 0.0, 7.782], [1.959, 1.959, 9.197], [0.0, 1.959, 10.612], [0.0, 3.918, 0.707], [1.959, 3.918, 2.122], [1.959, 5.877, 3.537], [0.0, 5.877, 4.952], [0.0, 3.918, 6.367], [1.959, 3.918, 7.782], [1.959, 5.877, 9.197], [0.0, 5.877, 10.612], [3.918, 0.0, 0.707], [5.877, 0.0, 2.122], [5.877, 1.959, 3.537], [3.918, 1.959, 4.952], [3.918, 0.0, 6.367], [5.877, 0.0, 7.782], [5.877, 1.959, 9.197], [3.918, 1.959, 10.612], [3.918, 3.918, 0.707], [5.877, 3.918, 2.122], [5.877, 5.877, 3.537], [3.918, 5.877, 4.952], [3.918, 3.918, 6.367], [5.877, 3.918, 7.782], [5.877, 5.877, 9.197], [3.918, 5.877, 10.612]]}, "structure_after_relaxing": {"cell_A": [[7.836, 0.0, 0.0], [0.0, 7.836, 0.0], [0.0, 0.0, 11.277]], "symbols": ["Ge", "Si", "Ge", "Si", "Ge", "Si", "Ge", "Si", "Ge", "Ge", "Si", "Ge", "Ge", "Ge", "Ge", "Ge", "Si", "Si", "Ge", "Ge", "Ge", "Ge", "Ge", "Ge", "Ge", "Ge", "Ge", "Ge", "Ge", "Ge", "Ge", "Ge"], "positions_A": [[0.004, 0.022, 0.733], [1.976, -0.016, 2.115], [1.936, 1.928, 3.519], [0.005, 1.942, 4.922], [0.031, 0.023, 6.338], [1.951, 0.008, 7.753], [1.936, 1.924, 9.175], [0.009, 1.945, 10.585], [0.01, 3.895, 0.681], [1.951, 3.937, 2.138], [1.958, 5.908, 3.492], [0.029, 5.894, 4.899], [0.004, 3.896, 6.302], [1.954, 3.91, 7.758], [1.959, 5.911, 9.146], [0.004, 5.89, 10.578], [3.914, 0.001, 0.759], [5.86, 0.007, 2.093], [5.9, 1.922, 3.525], [3.914, 1.947, 4.928], [3.888, 0.001, 6.367], [5.886, 0.005, 7.748], [5.9, 1.951, 9.199], [3.909, 1.921, 10.607], [3.909, 3.917, 0.711], [5.886, 3.909, 2.114], [5.877, 5.911, 3.495], [3.888, 5.89, 4.905], [3.914, 3.919, 6.332], [5.881, 3.914, 7.753], [5.877, 5.885, 9.169], [3.913, 5.915, 10.601]]}}, "second_layer": {"material": "Si0.40625Ge0.59375", "cell": "one special quasirandom structure of 32 atoms", "unstrained_a_by_Vegards_law_A": 5.561, "mean_strain_in_plane_percent": -0.36, "strain_along_growth_axis_percent": 0.03, "mean_tensile_stress_in_plane_GPa": -0.4, "mean_bond_lengths_A": {"Ge–Ge": 2.436, "Si–Ge": 2.393, "Si–Si": 2.361}, "band_gap_eV": {"HSE06": 1.021, "HSE06 with spin–orbit coupling": 0.955}, "HSE06_valleys_above_conduction_edge_eV": {"Δ": [0.0, 0.0, 0.0], "X": [0.13, 0.1, 0.1], "L": [0.31, 0.32, 0.33, 0.32], "Γ": [1.22]}, "splitting_of_top_two_valence_bands_from_its_parents_under_this_strain_eV": 0.032, "small_cells_own_highest_level_above_the_valence_edge_eV": 0.003, "structure_before_relaxing": {"cell_A": [[7.836, 0.0, 0.0], [0.0, 7.836, 0.0], [0.0, 0.0, 11.16]], "symbols": ["Si", "Si", "Ge", "Ge", "Ge", "Si", "Si", "Ge", "Ge", "Ge", "Ge", "Ge", "Ge", "Si", "Ge", "Ge", "Si", "Ge", "Si", "Ge", "Ge", "Si", "Ge", "Si", "Si", "Ge", "Ge", "Si", "Ge", "Ge", "Si", "Si"], "positions_A": [[0.0, 0.0, 0.697], [1.959, 0.0, 2.092], [1.959, 1.959, 3.487], [0.0, 1.959, 4.882], [0.0, 0.0, 6.277], [1.959, 0.0, 7.672], [1.959, 1.959, 9.067], [0.0, 1.959, 10.462], [0.0, 3.918, 0.697], [1.959, 3.918, 2.092], [1.959, 5.877, 3.487], [0.0, 5.877, 4.882], [0.0, 3.918, 6.277], [1.959, 3.918, 7.672], [1.959, 5.877, 9.067], [0.0, 5.877, 10.462], [3.918, 0.0, 0.697], [5.877, 0.0, 2.092], [5.877, 1.959, 3.487], [3.918, 1.959, 4.882], [3.918, 0.0, 6.277], [5.877, 0.0, 7.672], [5.877, 1.959, 9.067], [3.918, 1.959, 10.462], [3.918, 3.918, 0.697], [5.877, 3.918, 2.092], [5.877, 5.877, 3.487], [3.918, 5.877, 4.882], [3.918, 3.918, 6.277], [5.877, 3.918, 7.672], [5.877, 5.877, 9.067], [3.918, 5.877, 10.462]]}, "structure_after_relaxing": {"cell_A": [[7.836, 0.0, 0.0], [0.0, 7.836, 0.0], [0.0, 0.0, 11.125]], "symbols": ["Si", "Si", "Ge", "Ge", "Ge", "Si", "Si", "Ge", "Ge", "Ge", "Ge", "Ge", "Ge", "Si", "Ge", "Ge", "Si", "Ge", "Si", "Ge", "Ge", "Si", "Ge", "Si", "Si", "Ge", "Ge", "Si", "Ge", "Ge", "Si", "Si"], "positions_A": [[0.025, -0.0, 0.709], [1.971, -0.007, 2.03], [1.966, 1.925, 3.436], [-0.023, 1.95, 4.852], [-0.004, 0.004, 6.321], [1.975, 0.024, 7.676], [1.995, 1.955, 9.03], [0.035, 1.925, 10.417], [-0.005, 3.919, 0.684], [1.997, 3.927, 2.052], [1.994, 5.914, 3.459], [0.013, 5.885, 4.876], [0.027, 3.913, 6.292], [1.972, 3.893, 7.68], [1.989, 5.88, 9.034], [-0.023, 5.912, 10.423], [3.894, 0.004, 0.662], [5.867, 0.026, 2.053], [5.869, 1.953, 3.464], [3.94, 1.946, 4.856], [3.92, -0.024, 6.286], [5.86, -0.028, 7.682], [5.843, 1.926, 9.057], [3.887, 1.952, 10.439], [3.921, 3.915, 0.636], [5.837, 3.891, 2.076], [5.845, 5.882, 3.488], [3.907, 5.889, 4.878], [3.891, 3.939, 6.256], [5.865, 3.948, 7.687], [5.846, 5.911, 9.063], [3.937, 5.886, 10.444]]}}, "superlattice_before_relaxing": {"cell_A": [[7.836, 0.0, 0.0], [0.0, 7.836, 0.0], [0.0, 0.0, 33.603]], "symbols": ["Ge", "Si", "Ge", "Si", "Ge", "Si", "Ge", "Si", "Ge", "Ge", "Si", "Ge", "Ge", "Ge", "Ge", "Ge", "Si", "Si", "Ge", "Ge", "Ge", "Ge", "Ge", "Ge", "Ge", "Ge", "Ge", "Ge", "Ge", "Ge", "Ge", "Ge", "Ge", "Si", "Ge", "Si", "Ge", "Ge", "Si", "Ge", "Si", "Si", "Ge", "Ge", "Ge", "Ge", "Ge", "Ge", "Si", "Si", "Ge", "Ge", "Ge", "Si", "Si", "Ge", "Ge", "Ge", "Ge", "Ge", "Ge", "Si", "Ge", "Ge", "Si", "Ge", "Si", "Ge", "Ge", "Si", "Ge", "Si", "Si", "Ge", "Ge", "Si", "Ge", "Ge", "Si", "Si", "Si", "Si", "Ge", "Ge", "Ge", "Ge", "Ge", "Ge", "Si", "Ge", "Si", "Ge", "Si", "Ge", "Ge", "Si"], "positions_A": [[0.004, 0.022, 0.733], [1.976, 7.82, 2.115], [1.936, 1.928, 3.519], [0.005, 1.942, 4.922], [0.031, 0.023, 6.338], [1.951, 0.008, 7.753], [1.936, 1.924, 9.175], [0.009, 1.945, 10.585], [0.01, 3.895, 0.681], [1.951, 3.937, 2.138], [1.958, 5.908, 3.492], [0.029, 5.894, 4.899], [0.004, 3.896, 6.302], [1.954, 3.91, 7.758], [1.959, 5.911, 9.146], [0.004, 5.89, 10.578], [3.914, 0.001, 0.759], [5.86, 0.007, 2.093], [5.9, 1.922, 3.525], [3.914, 1.947, 4.928], [3.888, 0.001, 6.367], [5.886, 0.005, 7.748], [5.9, 1.951, 9.199], [3.909, 1.921, 10.607], [3.909, 3.917, 0.711], [5.886, 3.909, 2.114], [5.877, 5.911, 3.495], [3.888, 5.89, 4.905], [3.914, 3.919, 6.332], [5.881, 3.914, 7.753], [5.877, 5.885, 9.169], [3.913, 5.915, 10.601], [0.004, 0.022, 12.01], [1.976, 7.82, 13.392], [1.936, 1.928, 14.797], [0.005, 1.942, 16.199], [0.01, 3.895, 11.959], [1.951, 3.937, 13.415], [1.958, 5.908, 14.769], [0.029, 5.894, 16.177], [3.914, 0.001, 12.036], [5.86, 0.007, 13.371], [5.9, 1.922, 14.802], [3.914, 1.947, 16.206], [3.909, 3.917, 11.988], [5.886, 3.909, 13.391], [5.877, 5.911, 14.773], [3.888, 5.89, 16.183], [0.025, 7.836, 17.625], [1.971, 7.829, 18.946], [1.966, 1.925, 20.352], [7.813, 1.95, 21.768], [7.832, 0.004, 23.238], [1.975, 0.024, 24.592], [1.995, 1.955, 25.946], [0.035, 1.925, 27.333], [7.831, 3.919, 17.6], [1.997, 3.927, 18.968], [1.994, 5.914, 20.375], [0.013, 5.885, 21.792], [0.027, 3.913, 23.208], [1.972, 3.893, 24.596], [1.989, 5.88, 25.95], [7.813, 5.912, 27.339], [3.894, 0.004, 17.579], [5.867, 0.026, 18.969], [5.869, 1.953, 20.38], [3.94, 1.946, 21.773], [3.92, 7.812, 23.202], [5.86, 7.809, 24.598], [5.843, 1.926, 25.973], [3.887, 1.952, 27.355], [3.921, 3.915, 17.552], [5.837, 3.891, 18.992], [5.845, 5.882, 20.404], [3.907, 5.889, 21.795], [3.891, 3.939, 23.172], [5.865, 3.948, 24.603], [5.846, 5.911, 25.979], [3.937, 5.886, 27.36], [0.025, 7.836, 28.75], [1.971, 7.829, 30.071], [1.966, 1.925, 31.477], [7.813, 1.95, 32.893], [7.831, 3.919, 28.725], [1.997, 3.927, 30.093], [1.994, 5.914, 31.5], [0.013, 5.885, 32.917], [3.894, 0.004, 28.703], [5.867, 0.026, 30.094], [5.869, 1.953, 31.505], [3.94, 1.946, 32.898], [3.921, 3.915, 28.677], [5.837, 3.891, 30.117], [5.845, 5.882, 31.529], [3.907, 5.889, 32.919]]}, "superlattice_after_relaxing": {"cell_A": [[7.836, 0.0, 0.0], [0.0, 7.836, 0.0], [0.0, 0.0, 33.603]], "symbols": ["Ge", "Si", "Ge", "Si", "Ge", "Si", "Ge", "Si", "Ge", "Ge", "Si", "Ge", "Ge", "Ge", "Ge", "Ge", "Si", "Si", "Ge", "Ge", "Ge", "Ge", "Ge", "Ge", "Ge", "Ge", "Ge", "Ge", "Ge", "Ge", "Ge", "Ge", "Ge", "Si", "Ge", "Si", "Ge", "Ge", "Si", "Ge", "Si", "Si", "Ge", "Ge", "Ge", "Ge", "Ge", "Ge", "Si", "Si", "Ge", "Ge", "Ge", "Si", "Si", "Ge", "Ge", "Ge", "Ge", "Ge", "Ge", "Si", "Ge", "Ge", "Si", "Ge", "Si", "Ge", "Ge", "Si", "Ge", "Si", "Si", "Ge", "Ge", "Si", "Ge", "Ge", "Si", "Si", "Si", "Si", "Ge", "Ge", "Ge", "Ge", "Ge", "Ge", "Si", "Ge", "Si", "Ge", "Si", "Ge", "Ge", "Si"], "positions_A": [[-0.0, -0.001, 0.743], [1.98, 7.815, 2.109], [1.94, 1.929, 3.508], [0.006, 1.943, 4.911], [0.033, 0.026, 6.333], [1.949, 0.01, 7.756], [1.934, 1.923, 9.179], [0.01, 1.944, 10.593], [0.005, 3.919, 0.687], [1.959, 3.941, 2.125], [1.963, 5.907, 3.489], [0.033, 5.893, 4.897], [0.005, 3.893, 6.298], [1.952, 3.907, 7.76], [1.956, 5.911, 9.147], [0.005, 5.889, 10.586], [3.918, -0.02, 0.75], [5.856, -0.001, 2.097], [5.897, 1.923, 3.516], [3.914, 1.947, 4.926], [3.886, 0.003, 6.37], [5.887, 0.006, 7.749], [5.902, 1.952, 9.204], [3.908, 1.922, 10.61], [3.915, 3.939, 0.682], [5.878, 3.917, 2.112], [5.873, 5.911, 3.504], [3.885, 5.89, 4.912], [3.913, 3.916, 6.334], [5.884, 3.912, 7.753], [5.879, 5.884, 9.172], [3.912, 5.913, 10.604], [0.005, 0.023, 12.02], [1.982, 7.818, 13.397], [1.941, 1.919, 14.808], [0.003, 1.912, 16.205], [0.011, 3.893, 11.969], [1.95, 3.937, 13.433], [1.963, 5.914, 14.781], [0.024, 5.925, 16.177], [3.913, 0.0, 12.034], [5.853, 0.007, 13.37], [5.896, 1.914, 14.809], [3.916, 1.945, 16.232], [3.907, 3.916, 11.999], [5.886, 3.905, 13.402], [5.873, 5.916, 14.772], [3.894, 5.891, 16.203], [0.022, 7.855, 17.597], [1.958, 7.838, 18.943], [1.96, 1.925, 20.356], [7.809, 1.951, 21.769], [7.832, 0.005, 23.239], [1.976, 0.025, 24.589], [1.995, 1.957, 25.942], [0.037, 1.929, 27.335], [7.835, 3.898, 17.545], [1.981, 3.917, 18.959], [1.982, 5.912, 20.362], [0.016, 5.885, 21.798], [0.028, 3.912, 23.209], [1.974, 3.892, 24.592], [1.989, 5.879, 25.947], [7.813, 5.909, 27.341], [3.897, -0.003, 17.612], [5.878, 0.017, 18.97], [5.875, 1.957, 20.366], [3.945, 1.948, 21.762], [3.921, 7.812, 23.193], [5.859, 7.808, 24.597], [5.842, 1.927, 25.972], [3.885, 1.954, 27.351], [3.918, 3.921, 17.574], [5.854, 3.902, 18.975], [5.856, 5.878, 20.407], [3.903, 5.888, 21.779], [3.891, 3.941, 23.164], [5.864, 3.95, 24.6], [5.846, 5.91, 25.978], [3.938, 5.885, 27.356], [0.027, 7.837, 28.747], [1.976, 7.827, 30.066], [1.977, 1.92, 31.472], [7.821, 1.943, 32.875], [7.83, 3.92, 28.741], [2.008, 3.932, 30.102], [2.007, 5.922, 31.511], [0.001, 5.893, 32.889], [3.892, 0.005, 28.692], [5.862, 0.032, 30.079], [5.858, 1.941, 31.514], [3.933, 1.91, 32.925], [3.922, 3.916, 28.674], [5.825, 3.888, 30.129], [5.831, 5.897, 31.518], [3.918, 5.924, 32.949]]}, "run_times": ["r²SCAN+rVV10 relaxation of a strained layer in VASP, 2 runs (32 atoms): 1,641 to 1,822 s each on 16 vCPUs (AMD EPYC, Intel Xeon).", "r²SCAN and HSE06 levels of a strained layer in VASP, 2 runs (32 atoms): 2,499 to 3,134 s each on 16 vCPUs (AMD EPYC).", "r²SCAN levels of a strained layer, without and with spin–orbit coupling, in VASP, 2 runs (32 atoms): 800 to 1,109 s each on 16 vCPUs (AMD EPYC).", "r²SCAN relaxation of the superlattice in VASP (96 atoms): 1,213 s on 60 vCPUs (AMD EPYC)."]}